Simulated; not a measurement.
{"formula": "La2YScTe4", "space_group": "P2/m", "property": "plasma frequency and Fermi velocity", "method": {"name": "r²SCAN+rVV10", "program": "The DFT code and BoltzTraP2 26.3.1", "known_error": "In our tests on 28 metals, its plasma frequencies missed the measured ones by 13% in the median and were mostly too high, most of all in the magnets Fe and FeSn, at 1.7 and 2.6 times the measured."}, "notes": ["BoltzTraP2 interpolated the bands from 13982 irreducible k-points. The sums over the Fermi surface are at 300 K, without spin–orbit coupling. The plasma frequency is Drude's, unscreened. All electrons are taken to have one mean free path λ, which isn't calculated. Correlations that make electrons heavier are left out."], "values": {"plasma_frequency_eV": 4.55, "rms_fermi_velocity_1e5_m_per_s": 6.04, "resistivity_times_mean_free_path_1e-16_ohm_m2": 15.2, "lowest_plasma_frequency_eV": 4.45, "highest_plasma_frequency_eV": 4.71, "resistivity_times_mean_free_path_along_best_axis_1e-16_ohm_m2": 14.3, "resistivity_times_mean_free_path_along_worst_axis_1e-16_ohm_m2": 15.9}, "structure": {"cell": {"a": 7.559, "b": 4.373, "c": 7.748, "beta": 109}, "sites": [["La", "1a", 0, 0, 0], ["La", "1e", 0.5, 0.5, 0], ["Y", "1f", 0, 0.5, 0.5], ["Sc", "1g", 0.5, 0, 0.5], ["Te", "2m", 0.2497, 0, 0.7279], ["Te", "2n", 0.2657, 0.5, 0.2765]], "relaxed_in": "r²SCAN+rVV10", "starting_structure": "a calculated one from the Alexandria database"}, "ground_state": {"method": "r²SCAN+rVV10", "program": "dft", "energy_above_hull_meV_per_atom": 37, "magnetic_order": "none"}, "notes_on_the_results": {"notes": ["The plasma frequency is 4.71 eV at 9° from the normal to the ab plane, 4.48 at 9° from a and 4.45 along b, with a root mean square of 4.55. On their own k-mesh, these sums have 0.66 states per eV and atom at the Fermi level.", "The resistivity times λ is 14.3 × 10⁻¹⁶ Ω m² at 8° from the normal to the ab plane, 15.7 at 8° from a and 15.9 along b, with a harmonic mean of 15.2."]}, "run_times": {"this_property": ["r²SCAN+rVV10 single point with band energies, 19 runs (8 atoms, 200 k-points): from 12 s (bands at 100 k-points) to 80 s (bands at 1,997 k-points) on 16 vCPUs (AMD EPYC), summing to 12 min.", "BoltzTraP2, band interpolation and Boltzmann transport, 4 runs (8 atoms, 6 bands): from 4 s (100 irreducible k-points) to 14 s (1,744 irreducible k-points) on 4 vCPUs (Intel Xeon), summing to 27 s.", "BoltzTraP2, band interpolation and Boltzmann transport, 2 runs (8 atoms, 6 bands): 58 s (4,992 irreducible k-points) and 12 min (13,982 irreducible k-points) on 32 vCPUs.", "Together these used 10 vCPU-hours."]}}